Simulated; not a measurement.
{"series": "B adatoms on faces of Mo", "what_changes": "the face", "about": "These values are gathered from the members' own records, and the series may have further members that aren't given here. A pair of members is compared in the methods that have both. The methods disagree on it if two put it in opposite orders, each by more than any stated margin, and it's otherwise too close to tell if one is within that margin. Signs are counted likewise. A percentage is null where the mean size is within the margin. Agreement between methods doesn't show that they're right.", "quantities": [{"quantity": "barrier for hopping, in the easiest direction, in eV", "methods_and_checks": ["Plane-wave PAW in the DFT code. Sites and paths were searched on a learned potential that was corrected to each member's first method, and were converged in every semilocal one, while any hybrid's values are single points. A barrier for hopping is the highest saddle on the lowest route that was found from the adatom's lowest site to a copy of it, less that site's energy. On flat faces, mostly of metals, r²SCAN+rVV10's barriers have a median error of 26% against 87 measurements, which misses our mark of 20%."], "members": [{"member": "Mo(100)", "note": "Its own record lists a doubt.", "PBEsol": 1.777, "r²SCAN+rVV10": 1.807, "RPBE": 1.715}, {"member": "Mo(110)", "r²SCAN+rVV10": 1.029, "PBEsol": 1.02, "RPBE": 0.961}, {"member": "Mo(211)", "note": "Its own record lists a doubt.", "r²SCAN+rVV10": 0.873, "PBEsol": 0.851, "RPBE": 0.798}], "agreement": {"margin": 0.02, "all methods": {"on_each_member's_sign": {"agree": 3, "disagree": 0}, "on_each_pair's_order": {"agree": 3, "disagree": 0}}, "r²SCAN+rVV10 against PBEsol": {"on_each_member's_sign": {"agree": 3, "disagree": 0}, "on_each_pair's_order": {"agree": 3, "disagree": 0}, "mean_difference": 0.0203, "mean_absolute_difference_as_percent_of_the_mean_size": 1.7, "mean_absolute_difference_in_changes_between_members_as_percent_of_their_mean_size": 2.3}, "RPBE against PBEsol": {"on_each_member's_sign": {"agree": 3, "disagree": 0}, "on_each_pair's_order": {"agree": 3, "disagree": 0}, "mean_difference": -0.058, "mean_absolute_difference_as_percent_of_the_mean_size": 4.8, "mean_absolute_difference_in_changes_between_members_as_percent_of_their_mean_size": 1.0}}}, {"quantity": "adsorption energy, in eV", "methods_and_checks": ["Plane-wave PAW in the DFT code. Sites and paths were searched on a learned potential that was corrected to each member's first method, and were converged in every semilocal one, while any hybrid's values are single points. An adsorption energy is from the clean slab and the free atom, and is negative where the atom binds. Against 26 measured adsorption energies of metal atoms, nearly all on metals, r²SCAN+rVV10's median error is 26% (0.53 eV; always guessing the measured median gives 15%), and it binds too strongly in 21. That misses our mark of 10%."], "members": [{"member": "Mo(100)", "note": "Its own record lists a doubt.", "PBEsol": -8.119, "r²SCAN+rVV10": -7.64, "RPBE": -7.173}, {"member": "Mo(110)", "r²SCAN+rVV10": -6.334, "PBEsol": -6.585, "RPBE": -5.814}, {"member": "Mo(211)", "note": "Its own record lists a doubt.", "r²SCAN+rVV10": -6.427, "PBEsol": -6.748, "RPBE": -5.884}], "agreement": {"margin": 0.02, "all methods": {"on_each_member's_sign": {"agree": 3, "disagree": 0}, "on_each_pair's_order": {"agree": 3, "disagree": 0}}, "r²SCAN+rVV10 against PBEsol": {"on_each_member's_sign": {"agree": 3, "disagree": 0}, "on_each_pair's_order": {"agree": 3, "disagree": 0}, "mean_difference": 0.35, "mean_absolute_difference_as_percent_of_the_mean_size": 4.9, "mean_absolute_difference_in_changes_between_members_as_percent_of_their_mean_size": 14.9}, "RPBE against PBEsol": {"on_each_member's_sign": {"agree": 3, "disagree": 0}, "on_each_pair's_order": {"agree": 3, "disagree": 0}, "mean_difference": 0.86, "mean_absolute_difference_as_percent_of_the_mean_size": 12.0, "mean_absolute_difference_in_changes_between_members_as_percent_of_their_mean_size": 11.4}}}]}